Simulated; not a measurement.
{"formula": "CaAg2SiSe4", "space_group": "I222", "property": "phonon spectrum", "method": {"name": "harmonic phonons by finite displacements in r²SCAN+rVV10", "program": "Our DFT code for the forces and phonopy 4.13 for the interpolation, with our own scripts for the force constants and sums", "known_error": "In our tests of r²SCAN, 11 of 136 crystals with a measured structure had an imaginary mode, and in 7 crystals whose lowest mode was at 20i to 73i cm⁻¹, VASP's lay within 9 cm⁻¹ of it."}, "notes": ["The force constants are from frozen waves at 5 distinct wavevectors, on a superlattice that is at least 12 Å across.", "The LO–TO splitting is from Born charges and ε∞ found by perturbation theory in our DFT code with r²SCAN.", "The optical frequencies at Γ are without the shift of the longitudinal modes.", "The zone's boundary is listed only where a wave doubles the cell.", "The dispersion's lines are in the reciprocal axes of the conventional cell, and run from Γ up to the wave that doubles the primitive cell. A point with * is interpolated, which is least sure for the lowest branches, and can make a real mode imaginary. At ζ = 0 the longitudinal modes have their shift for that direction.", "A negative frequency is an imaginary one.", "Wavevectors q are in the reciprocal axes of the conventional cell.", "The remaining notes are on the crystal's structure and ground state.", "r²SCAN+rVV10 puts Cu's and Ag's filled d levels too high, so such a compound's gap is typically 0.6 to 1.1 eV too narrow, and can close."], "caution": "Some of these results are doubtful; see the notes after them.", "values": {"has_imaginary_modes": true, "most_imaginary_frequency_cm-1": -38, "most_imaginary_at": "q = (0, 0, 1)", "highest_frequency_cm-1": 430, "optical_frequencies_at_gamma_cm-1": [37, 37, 45, 60, 68, 78, 91, 107, 116, 128, 143, 145, 145, 155, 183, 190, 198, 222, 404, 407, 412], "highest_longitudinal_frequency_at_gamma_cm-1": 425, "frequencies_at_zone_boundary_cm-1": {"q = (0, 0, 1)": [-38, -32, 28, 32, 38, 70, 70, 76, 86, 92, 117, 119, 129, 132, 149, 151, 172, 183, 190, 190, 226, 423, 430, 430], "q = (1/2, 0, 1/2)": [-31, 24, 32, 42, 47, 50, 63, 79, 86, 94, 112, 115, 122, 127, 151, 159, 173, 180, 182, 191, 226, 414, 419, 419], "q = (0, 1/2, 1/2)": [20, 21, 31, 45, 50, 60, 61, 70, 82, 94, 107, 121, 122, 138, 144, 157, 162, 183, 194, 197, 226, 414, 415, 423], "q = (1/2, 1/2, 0)": [21, 23, 34, 46, 51, 57, 69, 74, 80, 88, 106, 117, 121, 125, 147, 161, 175, 184, 188, 193, 226, 412, 420, 421]}, "dispersion_cm-1": {"(ζ, 0, 0)": {"ζ = 0": [0, 0, 0, 37, 37, 45, 67, 68, 78, 91, 116, 125, 128, 143, 145, 145, 155, 183, 198, 198, 222, 407, 412, 422], "ζ = 1/4*": [-22, 23, 29, 36, 48, 53, 67, 71, 82, 83, 112, 120, 125, 126, 149, 156, 164, 182, 193, 197, 223, 411, 414, 420], "ζ = 1/2*": [-31, 8, 31, 39, 52, 57, 65, 68, 78, 96, 114, 123, 123, 125, 145, 166, 169, 180, 181, 194, 227, 418, 419, 420], "ζ = 3/4*": [-34, -27, 30, 38, 40, 53, 63, 74, 77, 110, 120, 121, 127, 132, 142, 157, 173, 181, 185, 187, 228, 421, 426, 427], "ζ = 1": [-38, -32, 28, 32, 38, 70, 70, 76, 86, 92, 117, 119, 129, 132, 149, 151, 172, 183, 190, 190, 226, 423, 430, 430]}, "(0, ζ, 0)": {"ζ = 0": [0, 0, 0, 37, 40, 45, 60, 68, 78, 91, 107, 116, 128, 143, 145, 145, 156, 190, 198, 217, 222, 404, 412, 425], "ζ = 1/4*": [7, 23, 26, 34, 38, 56, 60, 68, 84, 91, 104, 110, 126, 133, 145, 156, 160, 190, 197, 212, 223, 407, 415, 424], "ζ = 1/2*": [11, 15, 27, 28, 38, 61, 67, 83, 89, 97, 97, 115, 117, 127, 149, 159, 164, 190, 195, 201, 225, 414, 421, 424], "ζ = 3/4*": [-34, -22, 28, 32, 39, 66, 66, 79, 88, 100, 110, 118, 121, 131, 150, 154, 170, 188, 190, 192, 226, 420, 427, 427], "ζ = 1": [-38, -32, 28, 32, 38, 70, 70, 76, 86, 92, 117, 119, 129, 132, 149, 151, 172, 183, 190, 190, 226, 423, 430, 430]}, "(0, 0, ζ)": {"ζ = 0": [0, 0, 0, 37, 37, 45, 60, 68, 91, 107, 109, 116, 138, 143, 145, 145, 155, 183, 190, 202, 222, 404, 407, 425], "ζ = 1/4*": [-22, 15, 26, 27, 38, 59, 59, 68, 86, 103, 106, 119, 136, 142, 144, 153, 155, 182, 189, 199, 223, 407, 411, 424], "ζ = 1/2*": [-30, -15, 28, 32, 52, 60, 66, 68, 74, 104, 108, 124, 132, 133, 143, 153, 164, 182, 190, 193, 226, 413, 419, 424], "ζ = 3/4*": [-33, -31, 29, 39, 45, 54, 70, 73, 82, 109, 113, 116, 127, 132, 147, 152, 170, 182, 190, 191, 227, 420, 427, 427], "ζ = 1": [-38, -32, 28, 32, 38, 70, 70, 76, 86, 92, 117, 119, 129, 132, 149, 151, 172, 183, 190, 190, 226, 423, 430, 430]}}, "density_of_states": {"bin_width_cm-1": 25, "percent_of_modes": [3, 13, 12, 9, 12, 9, 9, 12, 1, 3, 0, 0, 0, 0, 0, 0, 12, 1], "percent_imaginary": 3.5}, "mean_frequency_cm-1": null, "zero_point_energy_meV_per_atom": null, "vibrational_entropy_J_per_K_mol_atoms": null, "isochoric_heat_capacity_J_per_K_mol_atoms": null}, "structure": {"cell": {"a": 7.099, "b": 7.331, "c": 7.322}, "sites": [["Ag", "4g", 0, 0.2983, 0], ["Ca", "2b", 0.5, 0, 0], ["Si", "2c", 0, 0, 0.5], ["Se", "8k", 0.1851, 0.1773, 0.318]], "relaxed_in": "r²SCAN+rVV10", "starting_structure": "a calculated one, made by putting other elements into a structure from the Materials Project or the Crystallography Open Database and relaxing it with the learned potential PET-OMat"}, "ground_state": {"method": "r²SCAN+rVV10", "program": "our DFT code", "energy_above_hull_meV_per_atom": 42, "magnetic_order": "none"}, "notes_on_the_results": {"notes": ["There are imaginary modes at 2 of the 5 wavevectors that were calculated. The lowest calculated mode is 38i cm⁻¹ at the zone-boundary point q = (0, 0, 1). It has 54% of its kinetic energy on Se and 40% on Ca. Ca moves furthest. So the crystal would distort at 0 K, unless zero-point motion prevents it. Heat can make such a structure stable, which harmonic phonons can't show.", "The sums over the modes don't count as values, since they need every mode to be real. With every imaginary mode, which is 3.5% of all, taken as a real one of the same size, the sums over the zone give a mean frequency of 147 cm⁻¹, a zero-point energy of 27.4 meV per atom, and at 298 K an entropy of 42.5 and a heat capacity of 23.4 J/(K·mol of atoms). The lowest gap in the spectrum runs from 229 to 404 cm⁻¹."]}, "run_times": {"this_property": ["Our DFT code, r²SCAN+rVV10 single point (8 atoms, 256 k-points): 23 s on 4 vCPUs (AMD EPYC).", "Our DFT code, r²SCAN+rVV10 single point, 57 runs: from 14 s (8 atoms, 256 k-points) to 45 s (16 atoms, 128 k-points) on 16 vCPUs, summing to 27 min.", "Our DFT code, r²SCAN DFPT permittivity and Born charges with their ground state (8 atoms, 108 k-points, 500-point k-mesh for the density and further k-points of its own for the field's response): 6.2 min on 4 vCPUs (Intel Xeon Platinum 8259CL).", "phonopy, phonon spectrum and thermal properties from given force constants (8 atoms): 2 s on 4 vCPUs (AMD EPYC).", "phonopy, phonon density of states from given force constants (8 atoms): 2 s on 4 vCPUs (AMD EPYC).", "phonopy, phonon dispersion from given force constants (8 atoms): 1 s on 4 vCPUs (AMD EPYC).", "Together these used 7.8 vCPU-hours."]}}